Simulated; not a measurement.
{"formula": "Tm2Co3Ga9", "space_group": "Cmcm", "property": "orbital make-up of the electronic states", "method": {"name": "r²SCAN, with Löwdin's projections of the states", "program": "our DFT code", "known_error": "In our tests on 61 crystals, our DFT code and VASP agreed within 0.05 eV on a centre and 1 point on a share nine times in ten, but another choice of orbitals often changes a share by 10 to 60% of itself, and typically moves a centre by 0.1 eV, or by 0.3 for an early metal's d and 0.7 for a metal's p."}, "notes": ["Our DFT code projects the states on free atoms' orbitals, made orthogonal by Löwdin's method, and our own script averages over energy, so counts and shares are approximate.", "A shell's centre is the mean energy of the middle 80% of its filled states, over all its element's atoms, and its marks are the means around their 10% and 90% points. Its count includes its share of the bonds, so a formally empty shell has one too.", "Energies are from the Fermi level, and states are counted down to −12 eV, or −17 for Tm 5d, Ga 4s and Ga 4p. A shell may have gaps between its marks, so its centre is a mean and needn't be a level. Weight in a distant band can pull a mark far out, and the centre too.", "Densities of states are of both spins, and are converged to about 5%, except beside narrow peaks and in dips. Those at the Fermi level are averaged over about 0.1 eV, so beside a steep edge they take in its tail.", "The rest of the states lies in shells that aren't named, such as most elements' outer s, or in no orbital, as between the atoms. Most metals' empty p shells aren't projected on, so their neighbours' counts and shares take in part of that weight.", "The d shell of Tm is wide enough to take in part of the neighbours' states, so its weight in the filled states and at the Fermi level can be too high.", "The remaining notes are on the crystal's structure and ground state.", "Tm is calculated as trivalent, with its 4f electrons held in the core, so their moment and levels are left out. Its PAW file is pslibrary's, regenerated with an added f projector that was set by agreement with VASP."], "values": {"filled_shells": {"Tm 5d": {"electrons_per_atom": 2.4, "centre_eV": -2.89, "lower_mark_eV": -7.4, "upper_mark_eV": -0.5}, "Co 3d": {"electrons_per_atom": 8.0, "centre_eV": -1.48, "lower_mark_eV": -3.1, "upper_mark_eV": -0.6}, "Ga 4s": {"electrons_per_atom": 1.0, "centre_eV": -6.72, "lower_mark_eV": -10.4, "upper_mark_eV": -2.7}, "Ga 4p": {"electrons_per_atom": 2.2, "centre_eV": -3.82, "lower_mark_eV": -8.8, "upper_mark_eV": -0.9}}, "states_at_the_fermi_level_per_eV_per_atom": 0.34, "mean_states_per_eV_per_atom_in_ranges_from_the_fermi_level": {"−1.5 to 0 eV": 0.94, "−0.3 to 0 eV": 0.46, "0 to 0.3 eV": 0.26, "0 to 1.5 eV": 0.29}, "shares_at_the_fermi_level_percent": {"Co 3d": 44, "Ga 4p": 30, "Tm 5d": 19, "Ga 4s": 4, "the rest": 3}, "states_at_the_fermi_level_per_eV_per_atom_of_its_element": {"Tm 5d": 0.45, "Co 3d": 0.7, "Ga 4s": 0.023, "Ga 4p": 0.16}}, "structure": {"cell": {"a": 12.538, "b": 7.26, "c": 9.29}, "sites": [["Tm", "8g", 0.1649, 0.1672, 0.25], ["Co", "4a", 0, 0, 0], ["Co", "8e", 0.3288, 0, 0], ["Ga", "4c", 0, 0.879, 0.25], ["Ga", "8f", 0, 0.3345, 0.0605], ["Ga", "8g", 0.1071, 0.5577, 0.25], ["Ga", "16h", 0.1666, 0.1673, 0.5711]], "relaxed_in": "r²SCAN", "starting_structure": "a calculated one from the Materials Project"}, "ground_state": {"method": "r²SCAN", "program": "our DFT code", "energy_above_hull_meV_per_atom": 0, "magnetic_order_without_4f_moments": "none"}, "notes_on_the_results": {"notes": ["Within 1.5 eV of the Fermi level the density of states, per eV and atom and averaged over about 0.1 eV, is highest (1.78) at −1.20 eV. It stays above half of that from −1.73 to −0.73 eV, which reaches beyond those 1.5 eV. Within 1.5 eV of the Fermi level it is lowest (0.070) at +0.75 eV."]}, "run_times": {"this_property": ["Our DFT code, r²SCAN single point with density of states (28 atoms, 144 k-points, 847-point k-mesh for the density of states): 1.9 min on 16 vCPUs (AMD EPYC)."]}}